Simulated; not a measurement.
{"film": "Al3Ta", "face": "Al₃Ta(110)", "precursor": "Ta(CH3)3Cl2", "co_reactants": ["AlH3(N(CH3)3)"], "about": "A calculated cycle of thermal atomic layer deposition (ALD), in growth on one face of the film itself, so it says nothing of nucleation on another material. Its values are calculated, and use a measurement only where they say so. The precursor and the process may never have been tried, and volatility wasn't calculated. * marks an adsorbed species, (g) a gas and (s) a solid. Formulas show which atoms are joined, and no multiple bonds.", "caveat": "In rev-vdW-DF2's tests of this slab with Cl, CO and an adatom, a finer k-mesh than the energies' moved an energy of adsorption by up to 0.01 eV (0.7%), a wider cell (where the site was the same) by 0.01 eV (0.6%), and more held layers by 0.04 eV (2.3%), where the percentages are of those energies' mean size.", "series": ["Thermal ALD on Al₃Ta(110) with AlH3(N(CH3)3), in which the metal's precursor changes", "Thermal ALD on Al₃Ta(110) from Ta(CH3)3Cl2, in which the co-reactant changes", "Thermal ALD from Ta(CH3)3Cl2 and AlH3(N(CH3)3), in which the film or its face changes"], "method": {"slab": "The slab was cut from the crystal at rev-vdW-DF2's lattice (a = 3.846, c = 8.550 Å), and is 8.1 Å thick, with its lowest 57% of atoms held and Al outermost. In rev-vdW-DF2 it had the lowest surface energy of 23 endings of 9 low-index faces that aren't polar, each in its smallest cell, at chemical potentials midway between those of the film's equilibria with its two neighbouring solids.", "dft": "Plane-wave PAW DFT in our DFT code. Each adsorbed fragment and each step was calculated alone on a slab about 11 to 14 Å wide. Learned potentials proposed poses and paths, and rev-vdW-DF2 gave the structures and the adsorbates' harmonic vibrations. r²SCAN+rVV10, optB88-vdW and RPBE are single points on those. optB88-vdW is close kin to rev-vdW-DF2, so their agreement shows little. RPBE has no dispersion, and can leave a molecule unbound on those structures, which acts as a false barrier to its landing, so its kinetics means little for bulky precursors.", "network": "The steps were listed by rule: the loss of each ligand, the scissions of small fragments, chosen transfers of H and of ligands, and the ways to volatile products. A step outside that list may be faster. A metal complex or silane that any of our cycles doses is taken only in the pose in which it lands, even where a step makes it on the face. Some have a form that is lower by 0.2 to about 2 eV, so such a step can be far too slow. A larger ligand breaks down only by the one or two routes that a rough search with the learned potential PET-MAD found easiest, and takes H in one order. That choice matters: for one Ru precursor, adding other cycles' carbon fragments cut the growth 7 to 600 times, and the precursor's own deposition thousands of times. The co-reactant by itself runs on all this cycle's steps, which depend on the precursor's ligands, so its own deposit, and whether growth counts as self-limited, can differ greatly between cycles on one face.", "rates": "Harmonic transition-state theory, on the adsorbates' own modes less a saddle's lowest, with those under 50 cm⁻¹ raised to that, and ideal gases with their full entropy. There's no tunnelling, and equivalent paths count once. Diffusion and a molecule's landing in its adsorbed state are assumed to have no barrier. An atom joins or leaves a solid, with no barrier, as a bare adatom. On a flat face a lone one usually lies well above the solid, so the last ligand may leave more easily at a real step or island. A metal atom can also do so with one of the face's O, as at a kink, and in a further run with one halogen. Either can give etching, which may or may not be real. Where DFT's layers of a compound film's own elements, or of Al or Zn, gather into islands, atoms also pass straight between those and the solids, which can speed etching as well as growth, though a step's values are a lone adatom's. Other atoms first have to leave theirs.", "simulation": "Our own mean-field rate equations, with 15 sites a nm² and nothing fitted to measurements, ran from the clean face for up to 100 cycles. Residues can go on building up for thousands, so even a growth that isn't marked as still changing may later fall, or stop. By-products never return, one with a metal, Si or B but no C or H leaves no faster than its vapour pressure in that functional allows (where it isn't also a reactant, and the calculated solids and 100 Pa of O2 can make it up; RPBE's is often many powers of ten above the others', and can give false etching), and the face keeps its structure. In a cycle, residues stay on top and block the face, and a solid that their chemical potentials favour is only noted. The precursor was also run by itself, on the steps that all its cycles on this face share, and once more with its metal's carbides, nitrides, oxides and phosphides free to grow and one atomic layer of the film within reach. Any carbon of its own can also become graphite, with no barrier, in a third such run, and in no other. In those three its own O, and its N except on a nitride, are crowded as its other fragments are. No other solid has a surface of its own, so the model can miss the growth of an oxide that ends a real window. The cycles ended sooner only where they repeated exactly, or were very slow to integrate. Any others are marked as still changing if their deposit varied by over 5% plus 0.005 atoms a nm² in the last 30, unless they swing. A swing's mean can depend on the time steps. The metal and each calculated compound of the film's two elements can grow, with no barrier to nucleation or to mixing, though a bare metal atom reaches a compound only through its pure solid, and one atomic layer of the earlier film can react in each cycle, or in the whole of a reactant's run by itself. Many windows rest on that depth. Bare foreign adatoms that are under 1e-20 a site name no solid, unless the face also holds islands of them, or bare carbon chains.", "crowding": "A fragment's binding weakens as in DFT's layers of it, or of one with the same two or more atoms other than H, and steeply beyond the densest, which a small cell can make too sharp for a large ligand. Any other, and NH3, is raised by the layer's spreading pressure times its van der Waals footprint, and if it's volatile by at most its binding. Any attraction in DFT's layers is left out, unless single atoms gather into islands. A gas with a calculated vapour pressure counts as volatile above 1e-4 Pa, a sharp switch that can itself start or stop the growth. Only this cycle's own layers lend their curves, so another cycle on this face may crowd the same fragment differently. A molecule that may lie on top of the layer takes almost no room, so one that evaporates slowly can pile up past a layer. A metal complex's saddle is raised as its reactants are, and any other by the mean of its two sides. There are no hydrogen bonds between unlike species, so NH3 and H2O are hindered too much. In 5678 of our rev-vdW-DF2 calculations of a fragment or a saddle in a layer of another, made after this rule was chosen, the mean rise was 0.52 eV, and 0.80 eV by this rule, whose mean error was 0.50 eV (77% of the rises' mean size). 40% of those layers were of O, CO, Cl or F, and 75% on pure metals. A full layer can jam, since a step's products need their whole size in it, which can give a false lack of growth. Growth can be very sensitive to those sizes: making one residue 7% smaller cut one cycle's a hundredfold, and giving fragments that differ only in H their own sizes, in place of one, moved some onsets by over 200 K, in several functionals alike. The model also assumes that H crowds only H, that bare metal atoms crowd only each other, that a co-reactant's own O, N, halogen, Si, B, Al or Zn species crowd only each other (but for O beside a halide or oxide precursor), and that all the rest crowd each other. In DFT's layers those groups do crowd each other. The assumption stands in for a real layer's defects and for reactions on top of it, so the groups' amounts can add up to more than a real face holds. One further run has a single group. Where a layer was calculated in two cells, and its lone fragment binds more strongly in the wider one than in the narrower, that gain is left out, as is any smaller repulsion. Once off its Al, the alane's amine is crowded with the precursor's residues, on its own layer's curve, but is raised by at most its binding."}, "checks_against_measurements": ["This model missed our pass mark against published processes (70% of each outcome right, and temperatures within 50 K, better than guessing their median and 75% in order). So did an earlier version, whose cases guided its changes. It ran at its own doses, on flat faces, and is fitted to no case, but wasn't built blind to any. Growth counted, self-limited or not, at any temperature that the paper tried, unless one foreign solid stayed favoured. The figures are rev-vdW-DF2's. Its new cases are too few for a pass. Of 6 processes that grew the metal, it grew it in 3, but all of those are just old cases with one more dose. In 6 that grew an oxide or a nitride, it grew no metal, but nothing else either. For 7 precursors, its temperatures of decomposition were a mean 219 K from the published ones (42% of the absolute temperature; +162 K with its sign), or 120 K (23%; +40 K) if their carbon can become graphite, against 85 K for guessing their median. Many of the published ones are only upper bounds, and one is disputed. On the old cases, which are no test of the changes, it grew the metal in 19 of the 24 that did (RPBE in 4, and rev-vdW-DF2 in 2 if every adsorbate crowds every other), and wrongly in 3 of the 11 that didn't. It was off by 78 K (16%; +58 K) in 18 lowest reported temperatures of growth, against 47 K for guessing, and by 267 K (50%; +255 K) in 8 of decomposition, or 126 K (24%; +37 K) with graphite, against 86 K. Temperatures outside 50 to 650 °C count as those ends, and without graphite 9 of the 15 precursors didn't decompose below 650 °C. Most of the processes that grew the metal burn the ligands of Ru, Rh or Ir, and none confirms the model's growth from a chloride, or of a silicide or an aluminide.", "Against the tabulated enthalpies of 26 whole reactions of 12 precursors (halides, carbonyls and RuO₄), for each molecule of precursor, the mean absolute error was 1.57 eV (47% of the mean size) in rev-vdW-DF2, 1.59 (47%) in r²SCAN+rVV10, 1.94 (57%) in optB88-vdW and 1.76 (52%) in RPBE. Every one was too far uphill in every method, so the methods' spread doesn't show this error. VASP repeated three of them in all but RPBE, and was a further 0.05 to 0.36 eV uphill (2% to 13% of the error). In rev-vdW-DF2, 93 differences between them of over 0.3 eV (5.1 on average) were 15% off, and 95% had the right sign. So rev-vdW-DF2 missed our pass mark (0.5 eV and 15%). For 3 that burn two precursors' ligands, the mean absolute error was 5.53 eV (8.9% of the mean size) in rev-vdW-DF2, 4.46 (7.1%) in r²SCAN+rVV10, 5.67 (9.1%) in optB88-vdW and 4.88 (7.8%) in RPBE. So rev-vdW-DF2 missed our pass mark (the same).", "Against 15 barriers of small molecules on Ru, Rh, Ir and NiAl, derived from measurements (three are those of functionals that match molecular beams, one of them RPBE), the mean absolute error was 0.41 eV (46% of the mean size) in rev-vdW-DF2, 0.50 (55%) in r²SCAN+rVV10, 0.35 (39%) in optB88-vdW and 0.16 (18%) in RPBE. On average rev-vdW-DF2 put the 7 from the gas 0.56 eV (77%) too low, the 5 splittings on the surface 0.29 eV (31%) too low and the 3 recombinations 0.28 eV (22%) too high. In rev-vdW-DF2, 29 differences between them of over 0.2 eV (0.87 on average) were 58% off, and 86% had the right sign. So rev-vdW-DF2 missed our pass mark (0.2 eV and 25%, with differences under 50% off and 85% right in sign). RPBE met it. Trends between faces are barely tested. No measured case had a halogen, a precursor or a large ligand, or was on Mo or a silicide.", "Against 9 binding energies of H, O and small molecules on Ru, Rh and Ir, derived from measurements, the mean absolute error was 0.33 eV (29% of the mean size) in rev-vdW-DF2, 0.49 (43%) in r²SCAN+rVV10, 0.33 (29%) in optB88-vdW and 0.29 (25%) in RPBE. In rev-vdW-DF2, all of them were too strong. RPBE's error is mostly that of NH₃ and two alkanes, which it binds too weakly or not at all. So rev-vdW-DF2 missed our pass mark (0.2 eV and 25%, with differences under 50% off and 85% right in sign). Trends between faces are barely tested. No measured case had a halogen, a precursor or a large ligand, or was on Mo or a compound."], "this_network": {"fragments": 81, "steps": {"with a saddle": 128, "with no saddle on their lowest proposed path": 1, "with an estimated top": 5, "dropped, since a fragment of theirs falls apart by itself": 1}, "layers": 17}, "how_steps_are_given": "All are for the bare face, and count from reactants that lie apart, so crowding changes them. A rate is the constant times each reactant's coverage, and a landing's is for one site at its dose's pressure. The bonds and the prefactor are rev-vdW-DF2's, and the prefactor goes with the electronic barrier at 300 °C. The lists of fastest steps rank only scissions, chosen transfers and desorption, and not additions or most other reverse steps, which may be faster.", "cycle": {"simulation": "rev-vdW-DF2's at 175 °C", "outcome": "the cycles deposit an excess of the co-reactant's metal, off the film's composition, with solid Al4C3 favoured; the co-reactant by itself, from the clean face, goes on depositing its own metal", "its last cycle's balance for each Ta atom, to two figures, without traces but with side reactions, which an endless supply of gas can make huge": "45 AlH3(N(CH3)3)(g) + Ta(CH3)3Cl2(g) → Al3Ta(s) + 38 Al(s) + 0.18 AlCl3(g) + 3 AlH2(CH3)(g) + 0.54 AlHCl2(g) + 0.38 AlH2Cl(g) + 0.3 AlH3(g) + 45 N(CH3)3(g) + 63 H2(g)", "route": "One closed route along that cycle's net flows, for one unit of Al3Ta. Others run beside it, so its net reaction needn't be the balance.", "net": {"reaction": "7 AlH3(N(CH3)3)(g) + Ta(CH3)3Cl2(g) → Al3Ta(s) + 3 AlH2(CH3)(g) + AlHCl2(g) + 7 N(CH3)3(g) + 7 H2(g)", "electronic energy, and free energy at 200, 300 and 400 °C with each gas at 1 bar, in eV": {"rev-vdW-DF2": [1.08, -5.76, -7.06, -8.36], "r²SCAN+rVV10": [1.55, -5.29, -6.59, -7.89], "optB88-vdW": [2.01, -4.83, -6.13, -7.43], "RPBE": [-0.72, -7.56, -8.86, -10.16]}, "agreement": "The functionals agree on the sign at 300 °C, where they differ by up to 2.73 eV, or 38% of its mean size.", "by_other_methods": {"about": "Enthalpy at 298 K, partly from measurement. The gases and the solid's free atoms are in each method, in Gaussians, with rev-vdW-DF2's vibrations. The atoms condense by their elements' measured enthalpies of sublimation (CRC Handbook, 2000), and a compound forms from its elements in rev-vdW-DF2. It has no spin–orbit coupling, whose lowering of a heavy atom would put deposition further downhill. No rate or simulation uses it. Against the tabulated enthalpies of 12 reductions of gaseous halides and oxides by H₂, the mean absolute error was 0.46 eV (20% of the mean size) in ωB97M-V, 0.55 (23%) in ωB97M(2) and 0.35 (15%) in CCSD(T). So ωB97M-V missed our pass mark (0.5 eV and 15%). On the 26 reactions by which the slabs' methods were checked, the mean absolute error was 0.72 eV (21% of the mean size) in ωB97M-V, 0.85 (25%) in ωB97M(2) and 0.32 (9.4%) in CCSD(T). On the 3 that burn ligands, the mean absolute error was 1.68 eV (2.7% of the mean size) in ωB97M-V, 1.68 (2.7%) in ωB97M(2) and 0.32 (2.1%) in CCSD(T) (on the 1 that gave a value). No scored case had Rh or Ir.", "enthalpy_at_25_°C_eV": {"CCSD(T)": 1.21, "ωB97M-V": 1.16, "ωB97M(2)": 1.61}}}, "doses": [{"dose": "Ta(CH3)3Cl2", "sum": "Al(s) + Ta(CH3)3Cl2(g) + 2 AlH2Cl* + H* → AlHCl2(g) + Ta(CH3)Cl2* + 2 AlH2(CH3)*", "steps": [{"step": "Ta(CH3)3Cl2(g) → Ta(CH3)3Cl2*", "rev-vdW-DF2": [-0.57, 0.0, 3.7, 3.6, 3.6], "r²SCAN+rVV10": [-0.56, 0.0, 3.7, 3.6, 3.6], "optB88-vdW": [-0.66, 0.0, 3.7, 3.6, 3.6], "RPBE": [0.19, 0.19, -2.6, -2.1, -1.6]}, {"step": "Ta(CH3)3Cl2* → Ta(CH3)3Cl* + Cl*", "rev-vdW-DF2": [-1.81, 0.26, 9.2, 9.7, 10.0], "r²SCAN+rVV10": [-1.84, 0.36, 8.2, 8.8, 9.3], "optB88-vdW": [-1.64, 0.23, 9.5, 9.9, 10.2], "RPBE": [-1.04, 0.6, 5.6, 6.7, 7.4], "bonds_at_the_saddle": "Ta–Cl 3.30 Å", "log10_prefactor": 12.0}, {"step": "Ta(CH3)3Cl* → Ta(CH3)2Cl* + CH3*", "rev-vdW-DF2": [0.2, 0.64, 7.2, 8.3, 9.2], "r²SCAN+rVV10": [0.29, 0.72, 6.3, 7.7, 8.6], "optB88-vdW": [0.14, 0.57, 7.9, 8.9, 9.7], "RPBE": [-0.01, 0.52, 8.4, 9.4, 10.1], "bonds_at_the_saddle": "Ta–C 3.41 Å", "log10_prefactor": 14.0}, {"step": "AlH2Cl* → AlH2* + Cl*", "times": "2", "rev-vdW-DF2": [0.54, 0.54, 7.5, 8.4, 9.1], "r²SCAN+rVV10": [0.66, 0.66, 6.3, 7.5, 8.3], "optB88-vdW": [0.55, 0.55, 7.3, 8.3, 9.0], "RPBE": [0.56, 0.6, 6.7, 7.8, 8.6], "bonds_at_the_saddle": "Al–Cl 3.29 Å", "log10_prefactor": 13.1}, {"step": "Ta(CH3)2Cl* + Cl* → Ta(CH3)2Cl2*", "rev-vdW-DF2": [-0.26, 0.27, 9.2, 9.7, 10.1], "r²SCAN+rVV10": [-0.31, 0.26, 9.3, 9.8, 10.1], "optB88-vdW": [-0.25, 0.26, 9.3, 9.8, 10.2], "RPBE": [-0.13, 0.33, 8.6, 9.2, 9.6], "bonds_at_the_saddle": "Ta–Cl 3.44 Å", "log10_prefactor": 12.1}, {"step": "Ta(CH3)2Cl2* → Ta(CH3)Cl2* + CH3*", "rev-vdW-DF2": [0.15, 0.58, 7.2, 8.3, 9.0], "r²SCAN+rVV10": [0.24, 0.66, 6.2, 7.5, 8.3], "optB88-vdW": [0.1, 0.53, 7.6, 8.6, 9.3], "RPBE": [-0.06, 0.5, 7.9, 8.9, 9.5], "bonds_at_the_saddle": "Ta–C 3.27 Å", "log10_prefactor": 13.3}, {"step": "AlH2* + CH3* → AlH2(CH3)*", "times": "2", "rev-vdW-DF2": [-0.79, 0.12, 11.2, 11.3, 11.4], "r²SCAN+rVV10": [-0.94, 0.08, 11.6, 11.7, 11.8], "optB88-vdW": [-0.78, 0.16, 10.7, 11.0, 11.1], "RPBE": [-0.79, 0.2, 10.3, 10.6, 10.8], "bonds_at_the_saddle": "Al–C 2.69 Å", "log10_prefactor": 12.4}, {"step": "Al(s) → Al*", "reaction_energy_eV": {"rev-vdW-DF2": 0.25, "r²SCAN+rVV10": 0.34, "optB88-vdW": 0.22, "RPBE": 0.25}}, {"step": "Al* + Cl* → AlCl*", "rev-vdW-DF2": [0.28, 0.43, 8.1, 8.9, 9.4], "r²SCAN+rVV10": [0.22, 0.46, 7.7, 8.6, 9.2], "optB88-vdW": [0.26, 0.42, 8.1, 8.9, 9.5], "RPBE": [0.26, 0.37, 8.6, 9.3, 9.8], "bonds_at_the_saddle": "Al–Cl 2.26 Å", "log10_prefactor": 12.6}, {"step": "AlCl* + H* → AlHCl*", "rev-vdW-DF2": [-0.63, 0.0, 13.0, 13.1, 13.1], "r²SCAN+rVV10": [-0.73, 0.0, 13.0, 13.1, 13.1], "optB88-vdW": [0.0, 13.0, 13.1, 13.1], "RPBE": [-0.64, 0.0, 13.0, 13.1, 13.1], "bonds_at_the_saddle": "Al–H 2.70 Å", "log10_prefactor": 13.1}, {"step": "AlHCl* + Cl* → AlHCl2*", "rev-vdW-DF2": [-0.58, 0.0, 12.6, 12.6, 12.5], "r²SCAN+rVV10": [-0.65, 0.0, 12.8, 12.7, 12.6], "optB88-vdW": [-0.57, 0.0, 12.6, 12.6, 12.5], "RPBE": [-0.47, 0.03, 12.0, 12.1, 12.1], "bonds_at_the_saddle": "Al–Cl 3.33 Å", "log10_prefactor": 12.6}, {"step": "AlHCl2* → AlHCl2(g)", "rev-vdW-DF2": [2.19, 2.19, -5.4, -1.5, 1.2], "r²SCAN+rVV10": [2.39, 2.39, -7.6, -3.3, -0.4], "optB88-vdW": [2.14, 2.14, -4.9, -1.1, 1.5], "RPBE": [1.5, 1.5, 1.9, 4.5, 6.3], "log10_prefactor": 17.7}]}, {"dose": "AlH3(N(CH3)3)", "sum": "7 AlH3(N(CH3)3)(g) + Ta(CH3)Cl2* + 2 AlH2(CH3)* → Al3Ta(s) + Al(s) + 3 AlH2(CH3)(g) + 2 AlH2Cl* + 7 N(CH3)3(g) + 7 H2(g) + H*", "steps": [{"step": "AlH3(N(CH3)3)(g) → AlH3(N(CH3)3)*", "times": "7", "rev-vdW-DF2": [-1.6, 0.0, 4.9, 4.9, 4.9], "r²SCAN+rVV10": [-1.83, 0.0, 4.9, 4.9, 4.9], "optB88-vdW": [-1.53, 0.0, 4.9, 4.9, 4.9], "RPBE": [-0.76, 0.0, 4.9, 4.9, 4.9]}, {"step": "AlH3(N(CH3)3)* → AlH3* + N(CH3)3*", "times": "7", "rev-vdW-DF2": [-0.23, 0.57, 7.3, 8.3, 9.1], "r²SCAN+rVV10": [-0.2, 0.7, 6.0, 7.3, 8.1], "optB88-vdW": [-0.26, 0.55, 7.6, 8.6, 9.3], "RPBE": [-0.22, 0.46, 8.5, 9.3, 9.9], "bonds_at_the_saddle": "Al–N 2.75 Å", "log10_prefactor": 13.4}, {"step": "N(CH3)3* → N(CH3)3(g)", "times": "7", "rev-vdW-DF2": [1.08, 1.08, 6.1, 7.9, 9.1], "r²SCAN+rVV10": [1.17, 1.17, 5.2, 7.2, 8.5], "optB88-vdW": [1.14, 1.14, 5.6, 7.4, 8.7], "RPBE": [0.29, 0.29, 13.0, 13.1, 13.1], "log10_prefactor": 17.4}, {"step": "Ta(CH3)Cl2* → TaCl2* + CH3*", "rev-vdW-DF2": [0.19, 7.0, 8.2, 9.0], "r²SCAN+rVV10": [0.34, 0.68, 6.3, 7.6, 8.5], "optB88-vdW": [0.12, 0.59, 7.4, 8.5, 9.2], "RPBE": [-0.09, 0.47, 8.6, 9.5, 10.1], "bonds_at_the_saddle": "Ta–C 3.99 Å", "log10_prefactor": 13.6}, {"step": "AlH3* → AlH2* + H*", "rev-vdW-DF2": [0.69, 0.69, 6.5, 7.8, 8.8], "r²SCAN+rVV10": [0.76, 0.76, 5.8, 7.2, 8.2], "optB88-vdW": [0.72, 0.72, 6.2, 7.6, 8.6], "RPBE": [0.68, 0.68, 6.6, 7.9, 8.8], "bonds_at_the_saddle": "Al–H 2.68 Å", "log10_prefactor": 13.9}, {"step": "TaCl2* → TaCl* + Cl*", "rev-vdW-DF2": [0.41, 0.68, 5.2, 6.4, 7.3], "r²SCAN+rVV10": [0.37, 0.75, 4.4, 5.8, 6.8], "optB88-vdW": [0.38, 0.64, 5.5, 6.7, 7.5], "RPBE": [0.24, 0.65, 5.5, 6.7, 7.5], "bonds_at_the_saddle": "Ta–Cl 3.67 Å", "log10_prefactor": 12.4}, {"step": "AlH2* + CH3* → AlH2(CH3)*", "values": "as above"}, {"step": "AlH2(CH3)* → AlH2(CH3)(g)", "times": "3", "rev-vdW-DF2": [2.18, 2.18, -4.7, -0.8, 1.9], "r²SCAN+rVV10": [2.46, 2.46, -7.6, -3.2, -0.2], "optB88-vdW": [2.13, 2.13, -4.1, -0.4, 2.3], "RPBE": [1.7, 1.7, 0.4, 3.4, 5.5], "log10_prefactor": 18.4}, {"step": "TaCl* → Ta* + Cl*", "rev-vdW-DF2": [0.77, 0.92, 2.5, 4.3, 5.5], "r²SCAN+rVV10": [1.04, 1.19, -0.3, 1.9, 3.5], "optB88-vdW": [0.77, 0.91, 2.7, 4.4, 5.6], "RPBE": [0.9, 1.05, 1.2, 3.1, 4.5], "bonds_at_the_saddle": "Ta–Cl 4.01 Å", "log10_prefactor": 12.4}, {"step": "Ta* → Ta(s)", "reaction_energy_eV": {"rev-vdW-DF2": -2.2, "r²SCAN+rVV10": -2.41, "optB88-vdW": -2.14, "RPBE": -2.03}}, {"step": "AlH3* + Cl* → AlH3Cl*", "times": "6", "rev-vdW-DF2": [0.04, 0.16, 11.1, 11.4, 11.6], "r²SCAN+rVV10": [0.01, 0.16, 11.1, 11.4, 11.6], "optB88-vdW": [0.08, 0.18, 10.9, 11.2, 11.4], "RPBE": [0.1, 0.22, 10.5, 10.9, 11.1], "bonds_at_the_saddle": "Al–Cl 2.50 Å", "log10_prefactor": 12.8}, {"step": "AlH3Cl* → AlH2Cl* + H*", "times": "6", "rev-vdW-DF2": [0.11, 0.21, 11.2, 11.6, 11.9], "r²SCAN+rVV10": [0.09, 0.22, 11.2, 11.6, 11.9], "optB88-vdW": [0.09, 0.19, 11.5, 11.8, 12.1], "RPBE": [0.02, 0.14, 12.1, 12.3, 12.5], "bonds_at_the_saddle": "Al–H 3.11 Å", "log10_prefactor": 13.5}, {"step": "AlH2Cl* → AlHCl* + H*", "times": "4", "rev-vdW-DF2": [0.7, 0.7, 6.3, 7.7, 8.6], "r²SCAN+rVV10": [0.77, 0.77, 5.6, 7.1, 8.1], "optB88-vdW": [0.72, 0.72, 6.1, 7.5, 8.4], "RPBE": [0.67, 0.67, 6.6, 7.9, 8.8], "bonds_at_the_saddle": "Al–H 2.53 Å", "log10_prefactor": 13.8}, {"step": "AlHCl* → AlCl* + H*", "times": "4", "rev-vdW-DF2": [0.63, 0.63, 6.7, 7.9, 8.7], "r²SCAN+rVV10": [0.73, 0.73, 5.5, 6.9, 7.9], "optB88-vdW": [6.7, 7.9, 8.8], "RPBE": [0.64, 0.64, 6.5, 7.8, 8.6], "bonds_at_the_saddle": "Al–H 2.70 Å", "log10_prefactor": 13.3}, {"step": "AlCl* → Al* + Cl*", "times": "4", "rev-vdW-DF2": [-0.28, 0.15, 11.1, 11.4, 11.6], "r²SCAN+rVV10": [-0.22, 0.24, 10.2, 10.6, 10.9], "optB88-vdW": [-0.26, 0.16, 11.0, 11.3, 11.5], "RPBE": [-0.26, 0.11, 11.5, 11.7, 11.9], "bonds_at_the_saddle": "Al–Cl 2.26 Å", "log10_prefactor": 12.7}, {"step": "1/3 Ta(s) + Al* → 1/3 Al3Ta(s)", "times": "3", "reaction_energy_eV": {"rev-vdW-DF2": -0.67, "r²SCAN+rVV10": -0.83, "optB88-vdW": -0.65, "RPBE": -0.67}}, {"step": "2 H* → H2*", "times": "7", "rev-vdW-DF2": [-0.18, 0.82, 4.8, 6.3, 7.4], "r²SCAN+rVV10": [-0.15, 0.85, 4.4, 6.0, 7.1], "optB88-vdW": [-0.17, 0.86, 4.4, 5.9, 7.1], "RPBE": [-0.28, 0.8, 5.0, 6.5, 7.5], "bonds_at_the_saddle": "H–H 1.22 Å", "log10_prefactor": 13.5}, {"step": "H2* → H2(g)", "times": "7", "rev-vdW-DF2": [0.06, 0.06, 11.6, 11.5, 11.5], "r²SCAN+rVV10": [0.05, 0.05, 11.6, 11.5, 11.5], "optB88-vdW": [0.07, 0.07, 11.5, 11.4, 11.4], "RPBE": [-0.01, 0.0, 12.3, 12.1, 12.0], "log10_prefactor": 12.0}, {"step": "Al* → Al(s)", "reaction_energy_eV": {"rev-vdW-DF2": -0.25, "r²SCAN+rVV10": -0.34, "optB88-vdW": -0.22, "RPBE": -0.25}}]}]}, "competing_reactions": {"fastest_steps_of_each_reactant_and_ligand": {"Ta(CH3)3Cl2*": [{"step": "Ta(CH3)3Cl2* → Ta(CH3)3Cl2(g)", "rev-vdW-DF2": [0.57, 0.57, 11.2, 12.1, 12.7], "r²SCAN+rVV10": [0.56, 0.56, 11.2, 12.1, 12.7], "optB88-vdW": [0.66, 0.66, 10.2, 11.2, 12.0], "RPBE": [-0.19, 0.0, 13.0, 13.1, 13.1], "log10_prefactor": 17.1}, {"step": "Ta(CH3)3Cl2* + Al* → Ta(CH3)3Cl* + AlCl*", "note": "Its top isn't a converged saddle, but is held where a learned potential's was.", "rev-vdW-DF2": [-1.54, 0.12, 9.7, 9.9, 10.1], "r²SCAN+rVV10": [-1.62, 0.18, 9.0, 9.3, 9.6], "optB88-vdW": [-1.38, 0.09, 9.9, 10.1, 10.2], "RPBE": [-0.78, 0.44, 6.3, 7.1, 7.7], "log10_prefactor": 10.9}, {"step": "Ta(CH3)3Cl2* + AlH2* → Ta(CH3)3Cl* + AlH2Cl*", "note": "Its top isn't a converged saddle, but is held where a learned potential's was.", "rev-vdW-DF2": [-2.35, 0.1, 9.6, 9.8, 10.0], "r²SCAN+rVV10": [-2.5, 0.15, 9.1, 9.4, 9.6], "optB88-vdW": [-2.19, 0.08, 9.8, 10.0, 10.1], "RPBE": [-1.6, 0.38, 6.7, 7.4, 7.9], "log10_prefactor": 10.7}], "AlH3(N(CH3)3)*": [{"step": "AlH3(N(CH3)3)* → AlH2(N(CH3)3)* + H*", "rev-vdW-DF2": [0.34, 0.34, 9.8, 10.5, 11.0], "r²SCAN+rVV10": [0.35, 0.35, 9.7, 10.4, 10.9], "optB88-vdW": [0.36, 0.36, 9.6, 10.3, 10.8], "RPBE": [0.3, 0.3, 10.2, 10.8, 11.3], "bonds_at_the_saddle": "Al–H 2.75 Å", "log10_prefactor": 13.5}, {"step": "AlH3(N(CH3)3)* → AlH3* + N(CH3)3*", "values": "as above"}, {"step": "AlH3(N(CH3)3)* → AlH3(N(CH3)3)(g)", "rev-vdW-DF2": [1.6, 1.6, 1.2, 4.1, 6.1], "r²SCAN+rVV10": [1.83, 1.83, -1.2, 2.1, 4.4], "optB88-vdW": [1.53, 1.53, 2.0, 4.7, 6.6], "RPBE": [0.76, 0.76, 10.2, 11.5, 12.4], "log10_prefactor": 18.2}], "CH3*": [{"step": "CH3* → CH2* + H*", "rev-vdW-DF2": [0.58, 1.52, -2.6, 0.0, 1.8], "r²SCAN+rVV10": [1.48, -2.1, 0.3, 2.1], "optB88-vdW": [0.56, 1.65, -4.0, -1.2, 0.8], "RPBE": [0.72, 1.81, -5.6, -2.6, -0.4], "bonds_at_the_saddle": "C–H 1.67 Å", "log10_prefactor": 13.3}, {"step": "CH3* → CH3(g)", "rev-vdW-DF2": [2.13, 2.13, -6.2, -2.5, 0.1], "r²SCAN+rVV10": [1.94, 1.94, -4.2, -0.8, 1.5], "optB88-vdW": [2.14, 2.14, -6.3, -2.6, 0.0], "RPBE": [1.8, 1.8, -2.7, 0.4, 2.6], "log10_prefactor": 16.2}], "N(CH3)3*": [{"step": "N(CH3)3* → N(CH3)3(g)", "values": "as above"}, {"step": "N(CH3)3* → CH3N(CH2)CH3* + H*", "rev-vdW-DF2": [0.32, 1.51, -1.8, 0.7, 2.5], "r²SCAN+rVV10": [0.39, 1.55, -2.3, 0.3, 2.2], "optB88-vdW": [0.28, 1.57, -2.4, 0.2, 2.1], "RPBE": [0.43, 1.65, -3.3, -0.5, 1.5], "bonds_at_the_saddle": "C–H 1.50 Å", "log10_prefactor": 14.0}]}, "the_precursor_alone": {"gases_given_off_less_taken_up_per_nm2": {"H2(g)": 13, "C2H4(g)": 13, "Ta(CH3)3Cl2(g)": -11, "AlCl3(g)": 5.7, "CH3(g)": 2.6, "CH4(g)": 1.9, "HCl(g)": 1.8}, "left_on_each_nm2": {"Cl*": 1.6, "AlCl3*": 0.083}, "one_of_its_routes": "7/15 Al3Ta(s) + Ta(CH3)3Cl2(g) → 11/15 Ta2Al(s) + 2/3 AlCl3(g) + 3 CH3(g)", "steps": [{"step": "Ta(CH3)3Cl2(g) → Ta(CH3)3Cl2*", "values": "as above"}, {"step": "Ta(CH3)3Cl2* → Ta(CH3)3Cl* + Cl*", "values": "as above"}, {"step": "Ta(CH3)3Cl* → Ta(CH3)2Cl* + CH3*", "values": "as above"}, {"step": "Ta(CH3)2Cl* → Ta(CH3)Cl* + CH3*", "rev-vdW-DF2": [0.11, 0.57, 7.6, 8.7, 9.4], "r²SCAN+rVV10": [0.26, 0.63, 7.0, 8.2, 9.0], "optB88-vdW": [0.03, 0.52, 8.1, 9.1, 9.8], "RPBE": [-0.2, 0.39, 9.5, 10.2, 10.8], "bonds_at_the_saddle": "Ta–C 3.98 Å", "log10_prefactor": 13.7}, {"step": "CH3* → CH3(g)", "times": "3", "values": "as above"}, {"step": "Ta(CH3)Cl* + Cl* → Ta(CH3)Cl2*", "rev-vdW-DF2": [-0.23, 0.28, 9.2, 9.7, 10.1], "r²SCAN+rVV10": [-0.33, 0.25, 9.5, 10.0, 10.3], "optB88-vdW": [-0.18, 0.3, 9.0, 9.6, 10.0], "RPBE": [0.02, 0.41, 7.8, 8.6, 9.1], "bonds_at_the_saddle": "Ta–Cl 4.10 Å", "log10_prefactor": 12.2}, {"step": "Ta(CH3)Cl2* → TaCl2* + CH3*", "values": "as above"}, {"step": "TaCl2* → TaCl* + Cl*", "values": "as above"}, {"step": "TaCl* → Ta* + Cl*", "values": "as above"}, {"step": "Ta* → Ta(s)", "values": "as above"}, {"step": "2/5 Al3Ta(s) → 1/5 Ta2Al(s) + Al*", "times": "7/6", "reaction_energy_eV": {"rev-vdW-DF2": 0.61, "r²SCAN+rVV10": 0.75, "optB88-vdW": 0.59, "RPBE": 0.6}}, {"step": "2 Ta(s) + Al* → Ta2Al(s)", "times": "1/2", "reaction_energy_eV": {"rev-vdW-DF2": -0.96, "r²SCAN+rVV10": -1.23, "optB88-vdW": -0.92, "RPBE": -1.01}}, {"step": "Al* + Cl* → AlCl*", "times": "2/3", "values": "as above"}, {"step": "AlCl* + Cl* → AlCl2*", "times": "2/3", "rev-vdW-DF2": [-0.51, 0.0, 12.8, 12.7, 12.7], "r²SCAN+rVV10": [-0.61, 0.0, 13.0, 13.0, 13.0], "optB88-vdW": [-0.49, 0.0, 12.6, 12.6, 12.6], "RPBE": [-0.45, 0.02, 12.3, 12.4, 12.4], "bonds_at_the_saddle": "Al–Cl 3.12 Å", "log10_prefactor": 12.7}, {"step": "AlCl2* + Cl* → AlCl3*", "times": "2/3", "rev-vdW-DF2": [-0.48, 0.06, 11.8, 11.9, 12.0], "r²SCAN+rVV10": [-0.56, 0.07, 11.7, 11.8, 11.9], "optB88-vdW": [-0.5, 0.04, 12.0, 12.1, 12.2], "RPBE": [-0.39, 0.05, 11.9, 12.0, 12.1], "bonds_at_the_saddle": "Al–Cl 5.23 Å", "log10_prefactor": 12.4}, {"step": "AlCl3* → AlCl3(g)", "times": "2/3", "rev-vdW-DF2": [2.32, 2.32, -7.3, -3.2, -0.4], "r²SCAN+rVV10": [2.44, 2.44, -8.6, -4.3, -1.3], "optB88-vdW": [2.3, 2.3, -7.2, -3.1, -0.3], "RPBE": [1.45, 1.45, 1.9, 4.4, 6.1], "log10_prefactor": 17.1}]}, "by_thermodynamics": {"about": "Each reactant's most favourable overall reaction by itself or with the film, whatever its rate, among the calculated solids and this network's gases, by rev-vdW-DF2's free energy at 300 °C.", "Ta(CH3)3Cl2": {"reaction": "10/13 Al3Ta(s) + Ta(CH3)3Cl2(g) → 0.4103 Al4C3(s) + 2/3 AlCl3(s) + 23/13 TaC(s) + 9/2 H2(g)", "electronic energy, and free energy at 200, 300 and 400 °C with each gas at 1 bar, in eV": {"rev-vdW-DF2": [-2.66, -4.83, -5.11, -5.41], "r²SCAN+rVV10": [-2.38, -4.56, -4.84, -5.14], "optB88-vdW": [-2.87, -5.04, -5.33, -5.62], "RPBE": [-0.5, -2.67, -2.96, -3.25]}, "agreement": "The functionals agree on the sign at 300 °C, where they differ by up to 2.37 eV, or 52% of its mean size."}, "AlH3(N(CH3)3)": {"reaction": "12/13 Al3Ta(s) + AlH3(N(CH3)3)(g) → 9/13 Al4C3(s) + AlN(s) + 12/13 TaC(s) + 6 H2(g)", "electronic energy, and free energy at 200, 300 and 400 °C with each gas at 1 bar, in eV": {"rev-vdW-DF2": [-2.83, -6.45, -6.98, -7.53], "r²SCAN+rVV10": [-2.88, -6.49, -7.02, -7.57], "optB88-vdW": [-3.27, -6.88, -7.42, -7.97], "RPBE": [-1.43, -5.05, -5.58, -6.13]}, "agreement": "The functionals agree on the sign at 300 °C, where they differ by up to 1.84 eV, or 27% of its mean size."}}, "decomposition_in_the_gas": {"method": "Single points in Gaussian bases in our DFT code, on PBE0-D3(BJ) structures, for the single steps that a search with the learned potential OrbMol-v2 found likeliest. Saddles have transition-state theory's rates, and bonds that break without one a ceiling, from rejoining at every collision. Surfaces, chains and routes of several steps aren't counted, and can be far faster. Against 5 measured rates of silanes' and aluminium alkyls' eliminations at high pressure, the rates were off by a mean factor of 18.1 in ωB97M-V, 19.8 in PBE0-D3(BJ) and 86.0 in r²SCAN-D4. So ωB97M-V missed our pass mark (tenfold, with differences under 50% off and 85% right in sign). No transition metal's rate was checked, nor the slowing at low pressure. These rates aren't in the simulation.", "Ta(CH3)3Cl2": {"fastest_at_400_°C": "Ta(CH3)3Cl2 → Ta(CH2)(CH3)Cl2 + CH4", "doubts": ["The total lacks Ta(CH3)3Cl2 → Ta(CH3)Cl2 + C2H6, which has no rate but may be faster."], "log10 of the calculated channels' forward rate per second at 200, 300 and 400 °C": {"ωB97M-V": [-5.2, -1.8, 0.7], "PBE0-D3(BJ)": [-3.7, -0.6, 1.6], "r²SCAN-D4": [-3.6, -0.5, 1.7], "ωB97M(2)": [-4.0, -0.9, 1.4], "CCSD(T)": [-3.5, -0.4, 1.7]}}, "AlH3(N(CH3)3)": {"fastest_at_400_°C": "AlH3(N(CH3)3) → AlH3 + N(CH3)3", "log10 of a ceiling on the calculated channels' forward rate per second at 200, 300 and 400 °C": {"ωB97M-V": [2.3, 4.2, 5.3], "PBE0-D3(BJ)": [2.3, 4.2, 5.3], "r²SCAN-D4": [2.0, 4.1, 5.2], "ωB97M(2)": [2.2, 4.2, 5.3], "CCSD(T)": [2.1, 4.1, 5.3]}}}}, "simulated_growth": {"about": "Simulated every 25 °C. Growth is the metal's atoms a nm² in the last cycle, and counts from 0.15. It's unlimited, as in chemical vapour deposition, if it's over 30 or if a dose of the precursor by itself still deposits over a quarter as much after 200 to 1,900 s of it, on the shared steps, which lack any traps or routes that this cycle's add. That deposit may then still be changing, by tenfold or more. What one reactant deposits otherwise is named at about that share, and etching is a net loss of the metal. Such rates assume an endless supply of gas. Self-limited growth needn't be saturated, since the cycle may clear the residues that stop a reactant by itself. A window is where growth is self-limited, the metal's share of the deposit is within 9 at.% of the film's, the precursor doesn't go on depositing with its residues, and no foreign solid is named. One is named only if it's favoured at the end of every dose (in unlimited growth, of the precursor's), among the elements and the incomplete set of compounds, nearly all binary, that were calculated. The face also has to hold over one atom a nm² of each of its foreign elements, even if only in whole ligands, so a solid may be favoured within a window too. Of several, the one that gains most for each of its atoms is named, though another may be more stable. All four functionals put every checked deposition from a halide, a carbonyl or RuO4 too far uphill, by about half of its enthalpy's mean size, so a lack of growth, or etching, may be false even where they agree.", "doubt": "Any metal from the precursor by itself grows at this compound face's rates, though it would soon cover the face, so such growth may be false. The precursor's carbon has no sink in the model's main runs, so any that stays shuts the face, and limits the growth by assumption. A lack of deposition by the precursor alone, or a window's upper end, is therefore no sign that it's stable. No calculated solid limits how fast AlHCl2, AlH2Cl and AlH3 can leave, so that volatility is assumed.", "rev-vdW-DF2": {"outcomes": {"50 to 75 °C": "no growth of Al3Ta", "100 °C": "no growth of Al3Ta, with solid TaC favoured; the co-reactant by itself, from the clean face, goes on depositing its own metal", "125 to 150 °C": "the cycles deposit an excess of the co-reactant's metal, with solid C favoured; the co-reactant by itself, from the clean face, goes on depositing its own metal", "175 °C": "the cycles deposit an excess of the co-reactant's metal, off the film's composition, with solid Al4C3 favoured; the co-reactant by itself, from the clean face, goes on depositing its own metal", "225 °C": "the cycles deposit an excess of the co-reactant's metal, off the film's composition; the co-reactant by itself, from the clean face, goes on depositing its own metal", "250 to 475 °C": "the cycles deposit an excess of the co-reactant's metal, off the film's composition; a dose converts or removes nearly all of the main solid within reach, so the amounts may depend on that assumed depth; the co-reactant by itself, from the clean face, goes on depositing its own metal", "500 to 600 °C": "unlimited growth, off the film's composition; a dose converts or removes nearly all of the main solid within reach, so the amounts may depend on that assumed depth; the co-reactant by itself, from the clean face, goes on depositing its own metal", "625 to 650 °C": "unlimited growth, off the film's composition; a dose converts or removes nearly all of the main solid within reach, so the amounts may depend on that assumed depth; the co-reactant by itself, from the clean face, goes on depositing its own metal; the precursor by itself deposits more if its residues can form TaC"}, "°C": [150, 200, 250, 300], "Ta in a cycle": [0, 0.13, 14, 20], "Ta from the precursor alone, with no sink for its carbon": [0, 0, 0.019, 0.0088, 0.028, 0.98], "the same if its residues can form solids": [0, 0, 0.019, 0.0088, 0.028, 0.17, 1.2], "Ta from the precursor alone, if its residues can form solids, and its carbon graphite, with no barrier": [0, 0, 0.03, 0.0088, 0.029, 0.24, 1.5], "still_changing_in_the_last_cycle": "125 °C", "C left in broken ligands by its first dose": [0.018, 0, 0, 0.009], "at_100_°C_where_the_cycles_give_no_growth": {"most_limiting_step": "None was found within a few cycles, but making AlHCl2* → AlHCl2(g) ten times faster both ways helps later. Over the last 20 of 200 more cycles the mean growth is 0.0027 with that haste, and 0.0014 without. No other step was followed so long."}}, "r²SCAN+rVV10": {"°C": [150, 200, 250, 300], "Ta in a cycle": [0, 0, 0.091, 1.8, 6.9, 8.9], "Ta from the precursor alone, with no sink for its carbon": [0, 0, 0.007, 0.024, 0.011, 0.0085, 0.026], "Ta from the precursor alone, if its residues can form solids, and its carbon graphite, with no barrier": [0, 0, 0.024, 0.014, 0.0086, 0.029], "atoms from AlH3(N(CH3)3) alone, in one dose after a long exposure of the clean face": [0, 1.5, 48, 910, 11000, 79000, 380000], "still_changing_in_the_last_cycle": "150 to 175 °C", "C left in broken ligands by its first dose": [0.012, 0, 0, 0], "at_150_°C_where_the_cycles_give_no_growth": {"most_limiting_step": "The face is still slowly filling with Cl, of which the doses remove less than they bring."}}, "optB88-vdW": {"outcomes": {"50 to 75 °C": "no growth of Al3Ta", "100 °C": "no growth of Al3Ta, with solid TaC favoured; the co-reactant by itself, from the clean face, goes on depositing its own metal", "125 °C": "no growth of Al3Ta, with solid Al4C3 favoured; the co-reactant by itself, from the clean face, goes on depositing its own metal", "150 °C": "growth, with solid C favoured; the co-reactant by itself, from the clean face, goes on depositing its own metal", "175 °C": "growth, off the film's composition, with solid C favoured; the co-reactant by itself, from the clean face, goes on depositing its own metal", "200 °C": "the cycles deposit an excess of the co-reactant's metal, off the film's composition, with solid C favoured; the co-reactant by itself, from the clean face, goes on depositing its own metal", "225 °C": "the cycles deposit an excess of the co-reactant's metal, off the film's composition; the co-reactant by itself, from the clean face, goes on depositing its own metal", "250 to 350 °C": "the cycles deposit an excess of the co-reactant's metal, off the film's composition; a dose converts or removes nearly all of the main solid within reach, so the amounts may depend on that assumed depth; the co-reactant by itself, from the clean face, goes on depositing its own metal", "375 °C": "unlimited growth, off the film's composition; a dose converts or removes nearly all of the main solid within reach, so the amounts may depend on that assumed depth; the co-reactant by itself, from the clean face, goes on depositing its own metal", "400 to 650 °C": "the cycles deposit an excess of the co-reactant's metal, off the film's composition; a dose converts or removes nearly all of the main solid within reach, so the amounts may depend on that assumed depth; the co-reactant by itself, from the clean face, goes on depositing its own metal"}, "°C": [150, 200, 250, 300], "Ta in a cycle": [0, 0.84, 26, 30], "Ta from the precursor alone, with no sink for its carbon": [0, 0, 0.021, 0.021, 0.053, 0.17, 0.57], "Ta from the precursor alone, if its residues can form solids, and its carbon graphite, with no barrier": [0, 0, 0.02, 0.021, 0.053, 0.18, 0.58], "atoms from AlH3(N(CH3)3) alone, in one dose after a long exposure of the clean face": [0.22, 13, 280, 3000, 21000, 91000], "still_changing_in_the_last_cycle": "100 °C", "C left in broken ligands by its first dose": [0.011, 0.01, 0.0088], "at_125_°C_where_the_cycles_give_no_growth": {"left_on_each_nm2": {"AlH2(CH3)*": 6.8, "TaCl2*": 3.4}, "most_limiting_step": "AlH3(N(CH3)3)* → AlH3* + N(CH3)3*, in the dose and purge of AlH3(N(CH3)3). Its barrier on the bare face is 0.55 eV. Made ten times faster both ways, it raises the growth a few cycles later from 0.12 to 0.22, the most of 14 tried that pile up no residue. Over the last 20 of 200 more cycles the mean growth is 0.21 with that haste, and 0.12 without."}}, "RPBE": {"outcomes": {"50 to 75 °C": "no growth of Al3Ta", "100 °C": "no growth of Al3Ta; the co-reactant by itself, from the clean face, goes on depositing its own metal", "125 to 650 °C": "the cycles deposit an excess of the co-reactant's metal; the co-reactant by itself, from the clean face, goes on depositing its own metal"}, "°C": [150, 200, 250, 300], "Ta in a cycle": [0, 0, 0, 0, 0, 0, 0], "Ta from the precursor alone, with no sink for its carbon": [0, 0, 0, 0, 0, 0, 0], "Ta from the precursor alone, if its residues can form solids, and its carbon graphite, with no barrier": [0, 0, 0, 0, 0, 0, 0], "atoms from AlH3(N(CH3)3) alone, in one dose after a long exposure of the clean face": [0.39, 3500, 11000, 24000], "C left in broken ligands by its first dose": [0, 0, 0, 0, 0, 0, 0], "at_100_°C_where_the_cycles_give_no_growth": {"left_on_each_nm2": {"Al*": 16, "H*": 8.2, "AlH3*": 5.4}}}, "rev-vdW-DF2, if every adsorbate crowds every other": {"50 to 75 °C": "no growth of Al3Ta", "100 °C": "no growth of Al3Ta, with solid TaC favoured", "125 °C": "no growth of Al3Ta, with solid C favoured", "150 °C": "no growth of Al3Ta; the co-reactant by itself, from the clean face, goes on depositing its own metal", "175 °C": "the cycles deposit an excess of the co-reactant's metal; the co-reactant by itself, from the clean face, goes on depositing its own metal", "200 °C": "growth, off the film's composition; the co-reactant by itself, from the clean face, goes on depositing its own metal", "225 to 350 °C": "the cycles deposit an excess of the co-reactant's metal, off the film's composition; the co-reactant by itself, from the clean face, goes on depositing its own metal", "375 °C": "unlimited growth, off the film's composition; the co-reactant by itself, from the clean face, goes on depositing its own metal", "400 to 475 °C": "unlimited growth, off the film's composition; the co-reactant by itself, from the clean face, goes on depositing its own metal; the precursor by itself deposits more if its residues can form TaC", "500 to 600 °C": "unlimited growth, off the film's composition; the co-reactant by itself, from the clean face, goes on depositing its own metal", "625 to 650 °C": "unlimited growth, off the film's composition; the co-reactant by itself, from the clean face, goes on depositing its own metal; the precursor by itself deposits more if its residues can form TaC"}, "rev-vdW-DF2, if a metal atom can join or leave the film with one halogen, as at a kink": {"50 to 75 °C": "no growth of Al3Ta", "100 to 125 °C": "no growth of Al3Ta, with solid TaC favoured; the co-reactant by itself, from the clean face, goes on depositing its own metal", "150 °C": "growth, with solid TaC favoured; the co-reactant by itself, from the clean face, goes on depositing its own metal", "175 °C": "growth, off the film's composition, with solid C favoured; a dose converts or removes nearly all of the main solid within reach, so the amounts may depend on that assumed depth; the co-reactant by itself, from the clean face, goes on depositing its own metal", "200 °C": "the cycles deposit an excess of the co-reactant's metal, off the film's composition, with solid C favoured; the co-reactant by itself, from the clean face, goes on depositing its own metal", "225 to 475 °C": "the cycles deposit an excess of the co-reactant's metal, off the film's composition; a dose converts or removes nearly all of the main solid within reach, so the amounts may depend on that assumed depth; the co-reactant by itself, from the clean face, goes on depositing its own metal", "500 to 600 °C": "unlimited growth, off the film's composition; a dose converts or removes nearly all of the main solid within reach, so the amounts may depend on that assumed depth; the co-reactant by itself, from the clean face, goes on depositing its own metal", "625 to 650 °C": "unlimited growth, off the film's composition; a dose converts or removes nearly all of the main solid within reach, so the amounts may depend on that assumed depth; the co-reactant by itself, from the clean face, goes on depositing its own metal; the precursor by itself deposits more if its residues can form TaC"}}, "one_simulated_cycle": {"about": "Only the largest amounts are given.", "doses": [{"dose": "Ta(CH3)3Cl2", "gases_given_off_less_taken_up": {"Ta(CH3)3Cl2(g)": -0.95, "AlHCl2(g)": 0.39, "AlH2(CH3)(g)": 0.36, "H2(g)": 0.28, "AlCl3(g)": 0.17, "AlH2Cl(g)": 0.0073}, "left_after_its_purge": {"AlH2(CH3)*": 8.5, "H*": 0.63, "Ta(CH3)Cl2*": 0.43}, "change_in_solids": {"Al(s)": -1.1, "Al3Ta(s)": 0.034}}, {"dose": "AlH3(N(CH3)3)", "gases_given_off_less_taken_up": {"H2(g)": 60, "AlH3(N(CH3)3)(g)": -42, "N(CH3)3(g)": 42, "AlH2(CH3)(g)": 2.5, "AlH2Cl(g)": 0.35, "AlH3(g)": 0.28, "AlHCl2(g)": 0.12}, "left_after_its_purge": {"AlH2(CH3)*": 6.8, "H*": 2.3, "TaCl2*": 2.0, "AlH2Cl*": 1.8, "Cl*": 0.18}, "change_in_solids": {"Al(s)": 37, "Al3Ta(s)": 0.91}}]}, "simulated_window_up_to_400_°C": {"rev-vdW-DF2": "none", "r²SCAN+rVV10": "none", "optB88-vdW": "none", "RPBE": "none", "agreement": "No functional has one.", "rev-vdW-DF2, if every adsorbate crowds every other": "none", "rev-vdW-DF2, if a metal atom can join or leave the film with one halogen, as at a kink": "none"}}